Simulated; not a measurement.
{"formula": "WRh2Zn2", "space_group": "Cmmm", "property": "relaxed structure and formation energy", "method": {"name": "r²SCAN", "program": "dft", "known_error": "On alloys and other crystals with few anions or none in our tests, it missed measured formation enthalpies by 0.05 eV per atom and volumes by 1.5% on average. Its competing phases and elements may have used any of our builds. Put on one zero, their energies agreed within 0.13 meV per atom in nine of ten, but about one magnetic run in fifty ended in another state."}, "notes": ["A learned potential took the relaxation's first steps, and DFT finished it. No distortion of lower symmetry was looked for, except any that an order of spins or orbitals brings, so the crystal may be unstable against one.", "The values with spin–orbit coupling rest on a further run, with no atom moved. All the others leave it out.", "The hull is built from a list of measured and predicted phases of these elements, in the same method. Most of those were relaxed by a learned potential and then loosely by DFT, which in a few left the potential's cell as it was.", "In our tests the cohesive energies of 22 transition metals missed by 0.4 eV per atom on average, and a compound carries its elements' errors in proportion.", "The states at the Fermi level are averaged over about 0.1 eV.", "The formation energy is relative to bcc W, fcc Rh and hcp Zn.", "Our list of phases has no other structure of this formula, so none was compared."], "structure": {"cell": {"a": 2.79, "b": 18.692, "c": 2.806}, "sites": [["W", "2a", 0, 0, 0], ["Rh", "4j", 0, 0.4024, 0.5], ["Zn", "4i", 0, 0.1896, 0]], "relaxed_in": "r²SCAN", "before_relaxation": {"source": "a calculated one from the Alexandria database", "space_group": "Cmmm", "cell": {"a": 2.808, "b": 19.022, "c": 2.829}, "sites": [["W", "2a", 0, 0, 0], ["Rh", "4j", 0, 0.4033, 0.5], ["Zn", "4i", 0, 0.1899, 0]]}}, "values": {"formation_energy_eV_per_atom": -0.253, "energy_above_hull_meV_per_atom": 131, "cohesive_energy_eV_per_atom": 4.61, "band_gap_eV": 0.0, "states_at_fermi_level_per_eV_per_atom": 0.42, "unenhanced_sommerfeld_coefficient_mJ_per_K2_per_mol_of_atoms": 0.99, "density_g_per_cm3": 11.81, "volume_Å3_per_atom": 14.63, "magnetic_order": "none", "formation_energy_with_spin_orbit_eV_per_atom": -0.245, "band_gap_with_spin_orbit_eV": 0.0, "states_at_fermi_level_with_spin_orbit_per_eV_per_atom": 0.42, "dimensions_of_bonding": 3, "is_polar": false, "nearest_neighbours_Å": {"Rh–Zn": 2.62, "W–Rh": 2.69}, "neighbours": {"W": "8 Rh at 2.69 Å and 4 W (2 at 2.79 and 2 at 2.81 Å) [cuboctahedron]", "Rh": "4 Zn at 2.62 Å, 4 W at 2.69 Å and 4 Rh (2 at 2.79 and 2 at 2.81 Å) [cuboctahedron]", "Zn": "4 Rh at 2.62 Å and 6 Zn (2 at 2.65, 2 at 2.79 and 2 at 2.81 Å)"}, "shortest_distances_of_other_pairs_Å": {"W–Zn": 3.54}, "lowest_mixture_of_other_formulas": [{"formula": "WRh6Zn5", "space_group": "Cmmm", "share_of_atoms": 0.686, "formation_energy_eV_per_atom": -0.452, "structure_is_by_analogy": true}, {"formula": "RhZn2", "space_group": "Cmcm", "share_of_atoms": 0.171, "formation_energy_eV_per_atom": -0.428, "structure_is_from": "Alexandria"}, {"formula": "W", "share_of_atoms": 0.143}], "energy_above_that_mixture_meV_per_atom": 131}, "notes_on_the_results": {"notes": ["No lower state came from starting with parallel or opposed spins."]}, "run_times": {"relaxation_and_ground_state": ["The learned potential PET-MAD, first guess at the structure, which DFT may not use (5 atoms): 15 s on 4 vCPUs (AMD EPYC).", "r²SCAN single point, 10 runs: from 5 s (5 atoms, 560 k-points, light settings) to 43 s (10 atoms, 320 k-points, spin-polarised, light settings) on 4 vCPUs, summing to 3.4 min.", "r²SCAN single point, 2 runs (10 atoms, spin-polarised, light settings): 13 s (400 k-points) and 23 s (280 k-points) on 16 vCPUs (Intel Xeon).", "r²SCAN relaxation (5 atoms, 630 k-points, 6 steps): 26 s on 4 vCPUs (Intel Xeon).", "r²SCAN single point with band energies (5 atoms, 630 k-points, bands at 529 k-points): 23 s on 4 vCPUs (Intel Xeon).", "r²SCAN single point with density of states (5 atoms, 432 k-points, 3,456-point k-mesh for the density of states): 21 s on 4 vCPUs (Intel Xeon).", "r²SCAN+SOC single point with density of states (5 atoms, 432 k-points, 3,456-point k-mesh for the density of states): 15 s on 16 vCPUs (AMD EPYC).", "Together these used 33 vCPU-minutes."]}}